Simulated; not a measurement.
{"formula": "La6PtTe2", "space_group": "P-62m", "property": "Bader charges", "method": {"name": "r²SCAN+rVV10, with Bader's analysis of the density", "program": "our DFT code", "known_error": "In our tests on over 100 crystals, our DFT code's and VASP's mean charges of an element differed by 0.01 e in the median, and by about 0.3 e at most, in perchlorates, where our DFT code's match a calculation with all the electrons."}, "notes": ["Sites are numbered by element in the order of the structure's list, and are given only where an element's atoms differ by 0.05 e or more.", "A Bader charge is not an oxidation state: in a salt it's usually smaller, and in an alloy it also counts how the atoms share the space.", "Our own script averages the atoms' charges, and gives any maximum of the density on a bond between two like atoms of a non-metal or metalloid to those atoms.", "Electrons between the atoms, as in an electride, count as an atom's unless the density has a maximum there.", "The values leave out spin–orbit coupling."], "caution": "The crystal's structure or ground state is in some doubt; see the notes after the results.", "structure": {"cell": {"a": 8.841, "c": 4.1}, "sites": [["La", "3f", 0.4163, 0, 0], ["La", "3g", 0.7549, 0, 0.5], ["Pt", "1a", 0, 0, 0], ["Te", "2d", "1/3", "2/3", 0.5]], "relaxed_in": "r²SCAN+rVV10", "starting_structure": "a calculated one from the Alexandria database"}, "values": {"mean_charges_e": {"La": 0.87, "Pt": -2.14, "Te": -1.54}, "charges_of_unlike_sites_e": {"La1": 0.82, "La2": 0.92}, "mean_basin_volumes_Å3": {"La": 28.3, "Pt": 32.7, "Te": 37.6}}, "ground_state": {"method": "r²SCAN+rVV10", "program": "our DFT code", "energy_above_hull_meV_per_atom": 19, "magnetic_order": "ferromagnetic", "kind_of_order_is_decided_in_this_method": false}, "notes_on_the_results": {"notes": ["The remaining notes are on the crystal's structure and ground state.", "The magnetic order is undecided, since a rougher run with opposed spins, which are slight within the atomic spheres, ended near or below parallel spins and wasn't followed up. DFT often gives a metal weak moments that the real one lacks, so this one's may not be real.", "In its magnetic order, a distortion shifts atoms by up to 0.02 Å, which is averaged out in the structure that is given."]}, "run_times": {"this_property": ["Our DFT code, r²SCAN+rVV10 single point with Bader charges, 2 runs (9 atoms, 432 k-points, spin-polarised): 2.6 to 8.2 min each on 16 vCPUs (AMD EPYC)."]}}